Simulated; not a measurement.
{"material": "La₀.₅Y₀.₅ScO₃/BaTiO₃ on BaTiO₃(001)", "family": "junctions of perovskite oxides", "design": {"substrate": "BaTiO3", "face": "001", "first": "La0.5Y0.5ScO3", "second": "BaTiO3"}, "junction": "La₀.₅Y₀.₅ScO₃/BaTiO₃ on BaTiO₃(001)", "structure": "perovskite", "substrate": "BaTiO₃", "face": "(001)", "method": {"program": "dft", "version": "0.2.0 for most permittivities and relaxations of superlattices", "settings": "PAW at 520 eV. Each layer is relaxed in r²SCAN as a strained bulk crystal. Its band edges are those of a dielectric-dependent hybrid, which is PBE0 with its share of exact exchange set once to the inverse of the layer's electronic permittivity in r²SCAN. r²SCAN adds the shifts from a finer k-mesh and from spin–orbit coupling. The potentials at the atoms of an r²SCAN superlattice line up the two layers, whose middles are held while the interfaces relax, and the barriers are the mean of its two interfaces'."}, "check_against_measurements": {"summary": "The barrier for holes was compared with five measured junctions (Schafranek et al., 2011; Treske et al., 2015; Baniecki et al., 2017; Kim et al., 2019; Hoffmann et al., 2026), which are too few for a verdict. Two of the five are photoemission values that their authors think 0.3 and 0.4 eV too small, and two more junctions were left out since laboratories disagree. Its mean error was 0.58 eV in a value, more than the measured values' mean size of 0.34 eV, and 0.43 eV in a change between two junctions, which beats predicting no change (0.73 eV) only through one of the five. Two barriers calculated as 1.1 eV were measured as 0.16 and 0.30 eV, and one calculated as −0.54 eV as 0.15 eV. HSE06, which hadn't been chosen beforehand, did better on the same five, with 0.37 eV in a value and 0.16 eV in a change. The barrier for electrons did worse than predicting no change, with a mean error of 1.2 eV on six junctions, whose values were derived from valence offsets and gaps, or from tunnelling fits that their authors call underestimates (Kim et al., 2017 and 2019; Cho et al., 2021). Alloys and the gaps are unchecked.", "properties": {"barrier for holes": {"bar": "missed, with too few cases, an error in a change of 0.43 eV, against a bar of 0.35 and 0.73 for predicting no change, and an error in a value of 0.58 eV, against a bar of 0.17", "least_change_taken_as_resolved": "0.75 eV"}}, "failed": {"barrier for electrons": "an error in a change of 0.83 eV, against a bar of 0.13 and 0.27 for predicting no change"}}, "warnings": "An alloy is one small ordered cell, the interfaces are undoped, and the atoms don't vibrate. Whether a layer could be grown, or would relax its strain, separate or take another structure, is untested. Each bulk layer keeps a centre of inversion, so a ferroelectric is calculated unpolarised. The superlattice's free planes can polarise. In five junctions with a titanate, barring their moves in the plane changed the r²SCAN line-up by up to 0.05 eV. Relaxed in the DFT code's r²SCAN, eleven alloys' lattice constants lay from 0.1% below to 0.8% above the interpolated ones, so an alloy's strains can be out by that much. Two B cations in equal amounts are in rock-salt order, whose gap may be far from a random alloy's. The layers share an AO plane at one interface and a BO₂ plane at the other, and the barriers are the mean of the two. Those planes leave no charge even where the cations' valences differ, so any electron gas is left out.", "definitions": "The barrier for electrons is the second layer's conduction edge less the first's, and that for holes is the first's valence edge less the second's. Of the four methods, the last is the result, and the only one that the check against measurements speaks of. The substrate only sets the lattice in the plane. Strain is positive under tension, against a lattice that in an alloy is interpolated linearly between calculated ones.", "barriers_from_the_first_layer_into_the_second_eV": {"r²SCAN": {"electrons": -2.388, "holes": -0.004}, "HSE06": {"electrons": -2.642, "holes": -0.001}, "dielectric-dependent hybrid": {"electrons": -2.8, "holes": -0.325}, "that hybrid with spin–orbit coupling": {"electrons": -2.815, "holes": -0.315}}, "calculated_alignment": "straddling (type I)", "layers": [{"material": "La₀.₅Y₀.₅ScO₃", "is_an_ordered_model_of_an_alloy": true, "strains_along_the_cell_vectors_in_the_plane_percent": [-0.07, -0.07], "principal_strains_in_the_plane_percent": [-0.07, -0.07], "strain_along_the_growth_percent": 0.32, "mean_bonds_A": {"Sc–O": 2.103}, "mean_B_O_B_angles_degrees": {"in the plane": 144.9, "across the plane": 142.3}, "electronic_permittivity_r2scan": 4.5, "share_of_exact_exchange": 0.222, "orbitals_of_the_edges_r2scan": {"valence": {"O 2p": 0.952, "La 5p": 0.012, "La 5d": 0.012, "Y 4d": 0.015}, "conduction": {"O 2p": 0.038, "Sc 3d": 0.687, "La 5d": 0.098, "La 4f": 0.153, "Y 4d": 0.023}}, "gap_eV": {"r²SCAN": 4.564, "HSE06": 5.864, "dielectric-dependent hybrid": 6.328, "that hybrid with spin–orbit coupling": 6.317}, "structure_before_relaxing_A": {"symbols": ["O", "O", "O", "O", "O", "O", "O", "O", "O", "O", "O", "O", "Sc", "Sc", "Sc", "Sc", "La", "Y", "La", "Y"], "cell": [[5.649, 0.0, 0.0], [0.0, 5.649, 0.0], [0.0, 0.0, 7.998396]], "positions": [[1.271025, 1.553475, -0.199949], [4.095525, 1.271025, 0.199949], [1.553475, 4.377975, -0.199949], [4.377975, 4.095525, 0.199949], [0.282466, 0.0, 1.999599], [2.542034, 2.8245, 1.999599], [1.271025, 1.553475, 4.199147], [4.095525, 1.271025, 3.799249], [1.553475, 4.377975, 4.199147], [4.377975, 4.095525, 3.799249], [-0.282466, 0.0, 5.998797], [3.106966, 2.8245, 5.998797], [0.0, 0.0, 0.0], [2.8245, 2.8245, 0.0], [0.0, 0.0, 3.999198], [2.8245, 2.8245, 3.999198], [2.8245, 0.0, 1.999599], [0.0, 2.8245, 1.999599], [2.8245, 0.0, 5.998797], [0.0, 2.8245, 5.998797]]}, "structure_after_relaxing_A": {"symbols": ["O", "O", "O", "O", "O", "O", "O", "O", "O", "O", "O", "O", "Sc", "Sc", "Sc", "Sc", "La", "Y", "La", "Y"], "cell": [[5.649, 0.0, 0.0], [0.0, 5.649, 0.0], [0.0, 0.0, 8.02073]], "positions": [[1.105907, 1.727083, 7.500216], [3.964772, 1.139899, 0.435226], [1.684228, 4.509101, 7.585504], [4.543093, 3.921917, 0.520514], [0.55728, 0.319277, 2.005183], [2.114063, 2.985088, 2.005183], [1.105907, 1.727083, 4.530879], [3.964772, 1.139899, 3.575139], [1.684228, 4.509101, 4.445591], [4.543093, 3.921917, 3.489851], [5.09172, -0.319277, 6.015548], [3.534937, 2.663912, 6.015548], [-0.0, -0.0, -0.0], [2.8245, 2.8245, -0.0], [-0.0, -0.0, 4.010365], [2.8245, 2.8245, 4.010365], [2.87528, -0.260596, 2.005183], [-0.090387, 2.538878, 2.005183], [2.77372, 0.260596, 6.015548], [0.090387, 3.110122, 6.015548]]}}, {"material": "BaTiO₃", "is_an_ordered_model_of_an_alloy": false, "strains_along_the_cell_vectors_in_the_plane_percent": [0.0, 0.0], "principal_strains_in_the_plane_percent": [0.0, 0.0], "strain_along_the_growth_percent": -0.01, "mean_bonds_A": {"Ti–O": 1.997}, "mean_B_O_B_angles_degrees": {"in the plane": 180.0, "across the plane": 180.0}, "electronic_permittivity_r2scan": 6.04, "share_of_exact_exchange": 0.165, "orbitals_of_the_edges_r2scan": {"valence": {"O 2p": 1.0}, "conduction": {"Ti 3d": 1.0}}, "gap_eV": {"r²SCAN": 2.173, "HSE06": 3.222, "dielectric-dependent hybrid": 3.203, "that hybrid with spin–orbit coupling": 3.187}, "structure_before_relaxing_A": {"symbols": ["O", "O", "O", "O", "O", "O", "O", "O", "O", "O", "O", "O", "Ti", "Ti", "Ti", "Ti", "Ba", "Ba", "Ba", "Ba"], "cell": [[5.649, 0.0, 0.0], [0.0, 5.649, 0.0], [0.0, 0.0, 7.988]], "positions": [[1.271025, 1.553475, -0.199722], [4.095525, 1.271025, 0.199722], [1.553475, 4.377975, -0.199722], [4.377975, 4.095525, 0.199722], [0.282418, 0.0, 1.997], [2.542082, 2.8245, 1.997], [1.271025, 1.553475, 4.193722], [4.095525, 1.271025, 3.794278], [1.553475, 4.377975, 4.193722], [4.377975, 4.095525, 3.794278], [-0.282418, 0.0, 5.991], [3.106918, 2.8245, 5.991], [0.0, 0.0, 0.0], [2.8245, 2.8245, 0.0], [0.0, 0.0, 3.994], [2.8245, 2.8245, 3.994], [2.8245, 0.0, 1.997], [0.0, 2.8245, 1.997], [2.8245, 0.0, 5.991], [0.0, 2.8245, 5.991]]}, "structure_after_relaxing_A": {"symbols": ["O", "O", "O", "O", "O", "O", "O", "O", "O", "O", "O", "O", "Ti", "Ti", "Ti", "Ti", "Ba", "Ba", "Ba", "Ba"], "cell": [[5.649, 0.0, 0.0], [0.0, 5.649, 0.0], [0.0, 0.0, 7.987592]], "positions": [[1.412402, 1.412211, 7.987475], [4.236902, 1.412289, 0.000116], [1.412098, 4.236711, 7.987475], [4.236598, 4.236789, 0.000116], [0.000198, -4.3e-05, 1.996898], [2.824302, 2.824457, 1.996898], [1.412402, 1.412211, 3.993912], [4.236902, 1.412289, 3.99368], [1.412098, 4.236711, 3.993912], [4.236598, 4.236789, 3.99368], [5.648802, 4.3e-05, 5.990694], [2.824698, 2.824543, 5.990694], [0.0, 0.0, -0.0], [2.8245, 2.8245, -0.0], [-0.0, 0.0, 3.993796], [2.8245, 2.8245, 3.993796], [2.824537, -9e-06, 1.996898], [-3.7e-05, 2.824491, 1.996898], [2.824463, 9e-06, 5.990694], [3.7e-05, 2.824509, 5.990694]]}}], "superlattice": {"thicknesses_A": {"BaTiO₃": 22.0, "La₀.₅Y₀.₅ScO₃": 26.1}, "atoms_held": [1, 3, 6, 8, 11, 14, 17, 20, 23, 26, 29, 31, 34, 36, 39, 42, 45, 48, 51, 53, 56, 59, 63, 66, 70, 73, 76, 79, 82, 85, 89, 92, 95, 98, 102, 105, 108, 111, 115, 118], "structure_before_relaxing_A": {"symbols": ["O", "O", "O", "O", "O", "O", "O", "O", "O", "O", "O", "O", "O", "O", "O", "O", "O", "O", "O", "O", "O", "O", "O", "O", "O", "O", "O", "O", "O", "O", "O", "O", "O", "Ti", "Ti", "Ti", "Ti", "Ti", "Ti", "Ti", "Ti", "Ti", "Ti", "Ti", "Ba", "Ba", "Ba", "Ba", "Ba", "Ba", "Ba", "Ba", "Ba", "Ba", "Ba", "O", "O", "O", "O", "O", "O", "O", "O", "O", "O", "O", "O", "O", "O", "O", "O", "O", "O", "O", "O", "O", "O", "O", "O", "O", "O", "O", "O", "O", "O", "O", "O", "O", "O", "O", "O", "O", "O", "O", "Sc", "Sc", "Sc", "Sc", "Sc", "Sc", "Sc", "Sc", "Sc", "Sc", "Sc", "Sc", "Sc", "La", "La", "La", "Y", "Y", "Y", "La", "La", "La", "La", "Y", "Y", "Y"], "cell": [[5.649, 0.0, 0.0], [0.0, 5.649, 0.0], [0.0, 0.0, 48.03325]], "positions": [[1.412402, 1.412211, 48.033134], [1.412402, 1.412211, 7.987475], [1.412402, 1.412211, 15.975067], [4.236902, 1.412289, 7.987708], [4.236902, 1.412289, 15.9753], [1.412098, 4.236711, 48.033134], [1.412098, 4.236711, 7.987475], [1.412098, 4.236711, 15.975067], [4.236598, 4.236789, 7.987708], [4.236598, 4.236789, 15.9753], [0.000198, 5.648957, 1.996898], [0.000198, 5.648957, 9.98449], [0.000198, 5.648957, 17.972082], [2.824302, 2.824457, 1.996898], [2.824302, 2.824457, 9.98449], [2.824302, 2.824457, 17.972082], [1.412402, 1.412211, 3.993912], [1.412402, 1.412211, 11.981504], [1.412402, 1.412211, 19.969096], [4.236902, 1.412289, 3.99368], [4.236902, 1.412289, 11.981272], [4.236902, 1.412289, 19.968864], [1.412098, 4.236711, 3.993912], [1.412098, 4.236711, 11.981504], [1.412098, 4.236711, 19.969096], [4.236598, 4.236789, 3.99368], [4.236598, 4.236789, 11.981272], [4.236598, 4.236789, 19.968864], [5.648802, 4.3e-05, 5.990694], [5.648802, 4.3e-05, 13.978286], [2.824698, 2.824543, 5.990694], [2.824698, 2.824543, 13.978286], [2.824698, 2.824543, 21.965878], [-0.0, -0.0, 0.0], [-0.0, -0.0, 7.987592], [-0.0, -0.0, 15.975184], [2.8245, 2.8245, 7.987592], [2.8245, 2.8245, 15.975184], [-0.0, -0.0, 3.993796], [-0.0, -0.0, 11.981388], [-0.0, -0.0, 19.96898], [2.8245, 2.8245, 3.993796], [2.8245, 2.8245, 11.981388], [2.8245, 2.8245, 19.96898], [2.824537, 5.648991, 1.996898], [2.824537, 5.648991, 9.98449], [2.824537, 5.648991, 17.972082], [5.648963, 2.824491, 1.996898], [5.648963, 2.824491, 9.98449], [5.648963, 2.824491, 17.972082], [2.824463, 9e-06, 5.990694], [2.824463, 9e-06, 13.978286], [3.7e-05, 2.824509, 5.990694], [3.7e-05, 2.824509, 13.978286], [3.7e-05, 2.824509, 21.965878], [1.105907, 1.727083, 23.450546], [1.105907, 1.727083, 31.471276], [1.105907, 1.727083, 39.492006], [3.964772, 1.139899, 24.406286], [3.964772, 1.139899, 32.427016], [3.964772, 1.139899, 40.447746], [3.964772, 1.139899, 0.435226], [1.684228, 4.509101, 23.535834], [1.684228, 4.509101, 31.556564], [1.684228, 4.509101, 39.577294], [4.543093, 3.921917, 24.491574], [4.543093, 3.921917, 32.512304], [4.543093, 3.921917, 40.533034], [4.543093, 3.921917, 0.520514], [0.55728, 0.319277, 25.976243], [0.55728, 0.319277, 33.996973], [0.55728, 0.319277, 42.017703], [2.114063, 2.985088, 25.976243], [2.114063, 2.985088, 33.996973], [2.114063, 2.985088, 42.017703], [1.105907, 1.727083, 28.501939], [1.105907, 1.727083, 36.522669], [1.105907, 1.727083, 44.543399], [3.964772, 1.139899, 27.546199], [3.964772, 1.139899, 35.566929], [3.964772, 1.139899, 43.587659], [1.684228, 4.509101, 28.416651], [1.684228, 4.509101, 36.437381], [1.684228, 4.509101, 44.458111], [4.543093, 3.921917, 27.460911], [4.543093, 3.921917, 35.481641], [4.543093, 3.921917, 43.502371], [5.09172, 5.329723, 21.965878], [5.09172, 5.329723, 29.986608], [5.09172, 5.329723, 38.007338], [5.09172, 5.329723, 46.028068], [3.534937, 2.663912, 29.986608], [3.534937, 2.663912, 38.007338], [3.534937, 2.663912, 46.028068], [-0.0, -0.0, 23.97106], [-0.0, -0.0, 31.99179], [-0.0, -0.0, 40.01252], [2.8245, 2.8245, 23.97106], [2.8245, 2.8245, 31.99179], [2.8245, 2.8245, 40.01252], [2.8245, 2.8245, -0.0], [-0.0, -0.0, 27.981425], [-0.0, -0.0, 36.002155], [-0.0, -0.0, 44.022885], [2.8245, 2.8245, 27.981425], [2.8245, 2.8245, 36.002155], [2.8245, 2.8245, 44.022885], [2.87528, 5.388404, 25.976243], [2.87528, 5.388404, 33.996973], [2.87528, 5.388404, 42.017703], [5.558613, 2.538878, 25.976243], [5.558613, 2.538878, 33.996973], [5.558613, 2.538878, 42.017703], [2.77372, 0.260596, 21.965878], [2.77372, 0.260596, 29.986608], [2.77372, 0.260596, 38.007338], [2.77372, 0.260596, 46.028068], [0.090387, 3.110122, 29.986608], [0.090387, 3.110122, 38.007338], [0.090387, 3.110122, 46.028068]]}, "structure_after_relaxing_A": {"symbols": ["O", "O", "O", "O", "O", "O", "O", "O", "O", "O", "O", "O", "O", "O", "O", "O", "O", "O", "O", "O", "O", "O", "O", "O", "O", "O", "O", "O", "O", "O", "O", "O", "O", "Ti", "Ti", "Ti", "Ti", "Ti", "Ti", "Ti", "Ti", "Ti", "Ti", "Ti", "Ba", "Ba", "Ba", "Ba", "Ba", "Ba", "Ba", "Ba", "Ba", "Ba", "Ba", "O", "O", "O", "O", "O", "O", "O", "O", "O", "O", "O", "O", "O", "O", "O", "O", "O", "O", "O", "O", "O", "O", "O", "O", "O", "O", "O", "O", "O", "O", "O", "O", "O", "O", "O", "O", "O", "O", "O", "Sc", "Sc", "Sc", "Sc", "Sc", "Sc", "Sc", "Sc", "Sc", "Sc", "Sc", "Sc", "Sc", "La", "La", "La", "Y", "Y", "Y", "La", "La", "La", "La", "Y", "Y", "Y"], "cell": [[5.649, 0.0, 0.0], [0.0, 5.649, 0.0], [0.0, 0.0, 48.03325]], "positions": [[1.169439, 1.563221, 47.588087], [1.412402, 1.412211, 7.987475], [1.349569, 1.393774, 15.969453], [4.236902, 1.412289, 7.987708], [4.181507, 1.434808, 15.992398], [1.501502, 4.414116, 47.620367], [1.412098, 4.236711, 7.987475], [1.355888, 4.254591, 15.963754], [4.236598, 4.236789, 7.987708], [4.17639, 4.21677, 15.990827], [0.121032, 5.647535, 1.938552], [0.000198, 5.648957, 9.98449], [0.016257, 5.630586, 17.969593], [2.74426, 2.78954, 2.059565], [2.824302, 2.824457, 9.98449], [2.753725, 2.820171, 17.967148], [1.404626, 1.335405, 4.028011], [1.412402, 1.412211, 11.981504], [1.403562, 1.329516, 20.087273], [4.276465, 1.341881, 3.964307], [4.236902, 1.412289, 11.981272], [4.237454, 1.375955, 19.882058], [1.417384, 4.175236, 4.021996], [1.412098, 4.236711, 11.981504], [1.461362, 4.240452, 20.101523], [4.217328, 4.179636, 3.962516], [4.236598, 4.236789, 11.981272], [4.19607, 4.226052, 19.910932], [5.640957, -0.019167, 5.989507], [5.648802, 4.3e-05, 13.978286], [2.836435, 2.804366, 6.013312], [2.824698, 2.824543, 13.978286], [3.003712, 2.685478, 21.863964], [-0.087106, 0.032352, -0.053959], [0.0, 0.0, 7.987592], [0.097183, 0.008424, 15.977869], [2.8245, 2.8245, 7.987592], [2.914881, 2.836087, 15.98055], [0.024616, 0.085707, 4.005452], [0.0, 0.0, 11.981388], [-0.045922, 0.104191, 19.984925], [2.817998, 2.914637, 3.974266], [2.8245, 2.8245, 11.981388], [2.849575, 2.952945, 19.984967], [2.832704, 5.637829, 2.024258], [2.824537, 5.648991, 9.98449], [2.823544, 5.677567, 17.95474], [5.651095, 2.819094, 2.007876], [5.648963, 2.824491, 9.98449], [5.665454, 2.847973, 17.966741], [2.83317, 0.009608, 6.007672], [2.824463, 9e-06, 13.978286], [-0.001657, 2.834858, 6.005713], [3.7e-05, 2.824509, 13.978286], [0.022864, 2.88421, 21.983376], [1.270407, 1.57145, 23.744922], [1.105907, 1.727083, 31.471276], [1.108138, 1.727962, 39.480597], [4.062654, 1.142062, 24.293039], [3.964772, 1.139899, 32.427016], [3.967746, 1.157756, 40.453315], [4.101859, 1.175492, 0.053313], [1.845108, 4.56447, 23.624793], [1.684228, 4.509101, 31.556564], [1.676225, 4.513262, 39.574911], [4.589418, 3.894748, 24.49419], [4.543093, 3.921917, 32.512304], [4.529533, 3.93981, 40.541786], [4.470409, 4.095891, 0.066397], [0.557266, 0.258015, 26.027147], [0.55728, 0.319277, 33.996973], [0.554476, 0.34423, 42.011287], [2.147492, 3.004349, 26.012157], [2.114063, 2.985088, 33.996973], [2.093249, 2.991967, 42.003522], [1.117904, 1.722663, 28.495529], [1.105907, 1.727083, 36.522669], [1.069896, 1.766154, 44.566538], [3.986268, 1.148511, 27.522773], [3.964772, 1.139899, 35.566929], [3.944345, 1.146636, 43.59296], [1.683655, 4.492205, 28.45859], [1.684228, 4.509101, 36.437381], [1.706826, 4.560816, 44.406025], [4.560235, 3.914158, 27.472762], [4.543093, 3.921917, 35.481641], [4.539988, 3.935511, 43.525428], [5.333478, 5.617381, 21.892672], [5.08564, 5.328181, 29.998796], [5.09172, 5.329723, 38.007338], [5.184334, 5.411695, 46.013601], [3.548434, 2.656817, 29.994514], [3.534937, 2.663912, 38.007338], [3.445942, 2.714247, 45.968934], [0.088538, -0.060743, 24.030433], [0.0, 0.0, 31.99179], [-0.003094, 0.011998, 40.008041], [2.814142, 2.793712, 24.04522], [2.8245, 2.8245, 31.99179], [2.816691, 2.830453, 40.006593], [2.854564, 2.872051, -0.074437], [0.007787, -0.016376, 28.002494], [0.0, 0.0, 36.002155], [0.007069, 0.024232, 44.0006], [2.851465, 2.835569, 27.999104], [2.8245, 2.8245, 36.002155], [2.77973, 2.827488, 44.000262], [2.908323, 5.41477, 25.934546], [2.87528, 5.388404, 33.996973], [2.871507, 5.394509, 42.016806], [5.60518, 2.503711, 26.006281], [5.558613, 2.538878, 33.996973], [5.535106, 2.557096, 42.021302], [2.815329, 0.180702, 21.93814], [2.775632, 0.262096, 29.993289], [2.77372, 0.260596, 38.007338], [2.771143, 0.225219, 46.031073], [0.105794, 3.110816, 29.983873], [0.090387, 3.110122, 38.007338], [0.012514, 3.122519, 46.070274]]}}, "run_times": ["r²SCAN relaxation of a strained layer in the DFT code, 4 runs (20 atoms): 22 to 59 s each on 16 vCPUs (AMD EPYC).", "r²SCAN bands and permittivity of a strained layer in the DFT code, 2 runs (20 atoms): 106 to 117 s each on 16 vCPUs (Intel Xeon).", "r²SCAN, HSE06, dielectric-dependent hybrid and spin–orbit levels of a strained layer in the DFT code, 2 runs (20 atoms): 122 to 361 s each on 16 vCPUs (AMD EPYC, Intel Xeon).", "r²SCAN relaxation of the superlattice (120 atoms): 205 s on 16 vCPUs (AMD EPYC)."]}